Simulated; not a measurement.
{"formula": "Cs2CdI2Cl2", "space_group": "I4/mmm", "property": "refractive index and optical absorption", "method": {"name": "r²SCAN with spin–orbit coupling, by independent particles, with the shift that would give HSE06's gap without the coupling, and without excitons, local fields or phonons", "program": "dft", "known_error": "In our tests it missed 15 measured gaps of compounds of Tl, Pb or Bi by 0.4 eV on average, mostly too low, and eight refractive indices were 4% too high."}, "notes": ["Each transition is smeared by 0.1 eV, which limits how well an onset is placed.", "The onsets share the error of HSE06's gap. In our tests on 31 oxides and halides of Zn, Cd, Ga, In, Ge, Sn or Sb, HSE06's gap was nearly always narrower than the measured one, by 0.55 eV on average.", "The remaining notes are on the crystal's structure and ground state.", "The gap of a halide in r²SCAN+rVV10 is typically 25 to 35% too narrow, by our tests.", "With spin–orbit coupling a gap in r²SCAN+rVV10 is usually too narrow, so it needn't be nearer the real one than the gap without."], "values": {"refractive_index_at_long_wavelengths": 1.84, "electronic_permittivity": 3.4, "refractive_index_at_589_nm": 1.9, "refractive_index_at_589_nm_by_polarisation": {"across c": 1.86, "along c": 1.97}, "birefringence_at_long_wavelengths": 0.086, "birefringence_at_589_nm": 0.112, "abbe_number": 21, "onset_of_direct_absorption_at_1_per_μm_eV": 3.36, "onset_above_band_gap_eV": 0.25, "onset_of_direct_absorption_at_10_per_μm_eV": 4.45, "direct_absorption_at_589_nm_per_μm": 0, "efficiency_of_an_ideal_solar_cell_0.5_μm_thick_by_direct_absorption_percent": 2.0}, "structure": {"cell": {"a": 5.416, "c": 18.106}, "sites": [["Cs", "4e", 0, 0, 0.3726], ["Cd", "2a", 0, 0, 0], ["I", "4e", 0, 0, 0.1605], ["Cl", "4c", 0, 0.5, 0]], "relaxed_in": "r²SCAN+rVV10", "starting_structure": "a calculated one, made by putting other elements into a structure from the Materials Project or the Crystallography Open Database and relaxing it with the learned potential PET-OMat"}, "ground_state": {"method": "r²SCAN+rVV10", "program": "dft", "energy_above_hull_meV_per_atom": 0, "magnetic_order": "none"}, "notes_on_the_results": {"notes": ["Every transition is moved up by 0.57 eV, which without the coupling would make the least direct gap 3.42 eV, as in HSE06. The coupling narrows r²SCAN's least direct gap by 0.30 eV, to 2.55 eV, which the shift makes 3.12 eV. It narrows r²SCAN's band gap by 0.29 eV, and the same change turns the 3.41 eV in HSE06 into 3.12 eV.", "Some polarisation reaches 1 per μm at 3.33 eV, and at 3.65 eV all of them do, a spread of 0.32 eV. By axis, it is first reached at 3.65 eV across c and 3.33 eV along c.", "Up to 10 eV, the mean ε₂, smoothed by 0.1 eV, has peaks of 1.4 at 5.1 eV, 4.8 at 6.9 eV and 4.5 at 7.9 eV.", "Sunlight (AM1.5G) offers 1.3 mA/cm² above the band gap of 3.12 eV, of which a film 500 nm thick on a mirror, with no reflection at its front, absorbs 0.8. With only the radiative loss of a perfect absorber with that gap, a film's efficiency would be 2.0%.", "Without the coupling, by the same functional and shift, absorption would reach 1 per μm at 3.65 eV, which is 0.24 eV above its band gap of 3.41 eV; the index at 589 nm would be 1.89; the Abbe number would be 22.8; a film's efficiency would be 0.9%."]}, "run_times": {"this_property": ["r²SCAN single point, 2 runs (7 atoms): 6 s (36 k-points) and 8 s (147 k-points) on 4 vCPUs (AMD EPYC).", "r²SCAN single point with band energies, 2 runs (7 atoms, 36 k-points): 9 s (bands at 25 k-points) and 13 s (bands at 49 k-points) on 4 vCPUs (Intel Xeon).", "HSE06 single point with band energies (7 atoms, 75 k-points, bands at 5 k-points): 30 s on 16 vCPUs (AMD EPYC).", "r²SCAN+SOC single point with band energies (7 atoms, 36 k-points, with a search for the band edges over many further k-points): 6 s on 16 vCPUs (AMD EPYC).", "r²SCAN+SOC single point with independent-particle optics (7 atoms, 147 k-points, 9,408-point k-mesh for the optics, 178 bands): 11 min on 16 vCPUs (AMD EPYC).", "r²SCAN single point with independent-particle optics (7 atoms, 147 k-points, 9,408-point k-mesh for the optics, 89 bands): 71 s on 16 vCPUs (AMD EPYC).", "r²SCAN single point with independent-particle optics (7 atoms, 75 k-points, 89 bands, k·p interpolation between the k-points): 27 s on 4 vCPUs (Intel Xeon).", "Together these used 3.4 vCPU-hours."]}}